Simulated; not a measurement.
{"material": "amorphous In₇₆Ga₁₈Zn₆ oxide", "family": "amorphous oxide semiconductors", "design": {"base": "In", "second": "Zn", "second_percent": 6, "third": "Ga", "third_percent": 18, "fourth": null, "fourth_percent": 0}, "nominal_atomic_percent": {"Ga": 7.29, "In": 30.77, "O": 59.51, "Zn": 2.43}, "method": "One cell of this glass, which learned potentials quenched from the melt and DFT then relaxed. One cell's values scatter about the glass's. Springs kept the hot anions from pairing. So fast a quench leaves more disorder than a real glass has, and the composition may really crystallise or unmix. VASP then calculated the cells in r²SCAN+rVV10 at one k-point, without spin. A learned potential proposes how the ions follow a strain or a field, and directions in which it slides are pinned. That can leave one cell's modulus a fifth too high. The moduli are Voigt's averages, an upper bound. Neighbours are counted within 1.32 times the cation's usual distance to its three nearest anions, and their means are over the cations. The mean bond length averages each kind of bond's median. The formation energy is from the elements' crystals and molecules, with no correction. The electrons' responses are plain r²SCAN's. The spectrum is of independent electrons on a finer mesh, with the empty bands raised by HSE06's shift. Tauc's line is fitted where α is 30,000 to 200,000 per cm, and no gap is given where it ends well below the cells' lowest transitions. The index is at 633 nm, from ε∞ in a finite field, with that spectrum's dispersion.", "check_against_measurements": {"summary": "Against measurements on dense films and bulk glasses of oxides and oxynitrides, this method's mean error, and its root-mean-square error in a change, were: density 1% low and 5% (45 cases); Young's modulus 18% low and 21% (29 cases); index 1% high and 3% (34 cases); dielectric constant κ 3% low and 37% (76 cases); Tauc gap 13% low and 23% (31 cases, and 1 with no value). Over amorphous materials of all sorts, they were 1% high and 2% for 50 bond lengths, and 1% high and 13% for 53 coordination numbers. No formation energy or thermal conductivity was compared.", "properties": {"density": {"bar": "met", "least_change_taken_as_resolved": "12%"}, "Young's modulus": {"bar": "missed, with an error in a change of 21% (23% among films), against a bar of 11% and 64% for predicting no change", "least_change_taken_as_resolved": "26%"}, "refractive index": {"bar": "missed, with an error in a change of 4.1% among films, against a bar of 3.5% and 19% for predicting no change", "least_change_taken_as_resolved": "7%"}, "dielectric constant κ": {"bar": "missed, with an error in a change of 37% (45% among films), against a bar of 15% and 90% for predicting no change", "least_change_taken_as_resolved": "57%"}, "mean bond length": {"bar": "missed, with an error in a change of 2.7% among films, against a bar of 2% and 22% for predicting no change", "least_change_taken_as_resolved": "4%"}, "mean coordination number": {"bar": "missed, with an error in a change of 13% (15% among films), against a bar of 10% and 69% for predicting no change", "least_change_taken_as_resolved": "17%"}}}, "atoms_in_the_cell": {"Ga": 8, "In": 30, "O": 59, "Zn": 2}, "density_g_per_cm3": 6.383, "youngs_modulus_gpa": 86.672, "mean_coordination": 5.05, "mean_bond_length_angstrom": 2.082, "formation_energy_ev_per_atom": -1.799, "bulk_modulus_gpa": 94.772, "shear_modulus_gpa": 32.158, "failures": [], "structure_from_the_learned_potential": {"cubic_cell_side_angstrom": 10.987, "positions_angstrom": {"Ga": [[2.966, 0.935, 4.045], [8.932, 10.808, 7.8], [3.857, 7.444, 2.87], [9.621, 7.995, 5.451], [6.628, 6.115, 9.902], [2.609, 4.75, 3.738], [10.851, 8.288, 8.282], [2.436, 8.684, 0.333]], "In": [[0.312, 7.61, 2.59], [7.697, 6.877, 2.298], [5.06, 2.914, 4.604], [0.742, 10.611, 6.084], [6.103, 0.031, 9.685], [9.36, 5.224, 8.14], [1.906, 3.024, 6.699], [1.127, 0.404, 9.486], [5.42, 4.274, 1.441], [1.858, 3.517, 0.926], [10.836, 5.143, 5.357], [3.609, 2.653, 9.553], [7.342, 5.217, 5.433], [3.607, 8.597, 8.74], [8.907, 2.014, 10.624], [6.719, 0.475, 5.366], [2.157, 7.446, 5.712], [0.266, 10.866, 1.701], [1.791, 5.718, 9.094], [9.877, 4.987, 0.454], [6.533, 2.92, 7.858], [8.934, 9.538, 10.929], [7.138, 8.221, 7.826], [0.177, 2.281, 3.626], [8.249, 3.095, 2.942], [5.991, 8.317, 4.771], [8.882, 10.117, 3.568], [4.718, 5.6, 7.405], [6.082, 0.603, 1.879], [9.549, 2.365, 6.492]], "O": [[3.219, 6.947, 7.464], [2.986, 4.228, 8.19], [9.661, 3.136, 1.384], [0.115, 6.45, 8.113], [1.315, 8.833, 7.148], [1.223, 3.918, 2.82], [9.347, 8.753, 7.175], [9.154, 6.195, 6.066], [6.774, 5.618, 0.667], [10.536, 9.573, 4.733], [8.989, 4.048, 9.851], [5.374, 1.577, 6.507], [5.863, 4.752, 8.898], [2.535, 9.998, 10.04], [0.464, 1.686, 5.639], [8.245, 8.057, 4.158], [0.841, 4.899, 10.757], [2.524, 1.453, 8.018], [8.364, 1.594, 8.49], [2.923, 2.707, 4.865], [6.26, 6.839, 6.389], [5.713, 7.27, 3.045], [1.503, 9.12, 1.826], [5.59, 7.664, 9.403], [2.288, 6.446, 2.893], [5.136, 10.478, 0.438], [6.579, 9.566, 6.239], [0.235, 7.128, 4.686], [3.77, 3.982, 0.249], [6.633, 2.616, 1.622], [5.54, 1.996, 9.429], [3.761, 8.131, 4.603], [8.718, 0.48, 6.049], [2.461, 7.377, 10.027], [8.125, 6.7, 8.987], [3.959, 8.076, 1.176], [10.637, 8.87, 9.959], [7.46, 5.036, 3.387], [9.863, 9.277, 1.91], [2.762, 10.83, 5.496], [4.358, 4.436, 3.244], [10.938, 3.886, 7.151], [7.786, 9.899, 8.978], [1.989, 5.171, 5.464], [7.722, 0.392, 0.289], [8.134, 3.897, 6.942], [4.796, 10.162, 8.229], [9.706, 0.957, 2.932], [9.78, 6.381, 1.912], [1.634, 1.026, 2.771], [10.483, 0.526, 10.86], [4.656, 1.146, 3.414], [5.545, 4.239, 6.128], [7.472, 8.303, 0.769], [6.838, 10.431, 3.496], [1.994, 1.923, 10.671], [10.764, 0.18, 7.905], [7.108, 2.382, 4.517], [9.761, 3.566, 4.523]], "Zn": [[5.637, 8.57, 0.469], [3.901, 0.375, 7.033]]}}, "structure_relaxed_by_dft": {"cubic_cell_side_angstrom": 10.972, "positions_angstrom": {"Ga": [[2.96, 0.941, 4.02], [8.912, 10.773, 7.76], [3.871, 7.423, 2.873], [9.617, 7.978, 5.456], [6.635, 6.093, 9.899], [2.607, 4.751, 3.743], [10.85, 8.277, 8.287], [2.425, 8.682, 0.347]], "In": [[0.311, 7.62, 2.611], [7.699, 6.869, 2.3], [5.059, 2.92, 4.595], [0.751, 10.609, 6.075], [6.088, 0.024, 9.652], [9.358, 5.208, 8.127], [1.909, 3.029, 6.687], [1.107, 0.413, 9.466], [5.417, 4.271, 1.434], [1.827, 3.531, 0.923], [10.829, 5.139, 5.356], [3.585, 2.639, 9.544], [7.336, 5.201, 5.424], [3.578, 8.594, 8.731], [8.877, 2.009, 10.607], [6.696, 0.467, 5.35], [2.164, 7.447, 5.714], [0.256, 10.857, 1.689], [1.795, 5.708, 9.077], [9.835, 4.989, 0.462], [6.516, 2.913, 7.848], [8.909, 9.53, 10.921], [7.132, 8.197, 7.827], [0.183, 2.292, 3.609], [8.241, 3.07, 2.937], [5.995, 8.294, 4.78], [8.877, 10.115, 3.588], [4.714, 5.6, 7.41], [6.064, 0.582, 1.862], [9.525, 2.357, 6.458]], "O": [[3.209, 6.939, 7.464], [2.991, 4.216, 8.182], [9.657, 3.133, 1.38], [0.13, 6.441, 8.075], [1.334, 8.842, 7.158], [1.207, 3.941, 2.821], [9.345, 8.75, 7.175], [9.143, 6.183, 6.071], [6.816, 5.575, 0.674], [10.55, 9.554, 4.72], [8.963, 4.033, 9.838], [5.365, 1.58, 6.493], [5.856, 4.731, 8.895], [2.516, 10.0, 10.029], [0.472, 1.691, 5.614], [8.235, 8.047, 4.164], [0.814, 4.909, 10.731], [2.507, 1.443, 7.993], [8.311, 1.573, 8.462], [2.92, 2.714, 4.844], [6.267, 6.825, 6.39], [5.727, 7.238, 3.048], [1.5, 9.129, 1.849], [5.579, 7.632, 9.384], [2.28, 6.452, 2.902], [5.11, 10.447, 0.416], [6.603, 9.552, 6.243], [0.247, 7.116, 4.698], [3.752, 3.974, 0.26], [6.617, 2.602, 1.621], [5.509, 1.982, 9.413], [3.782, 8.118, 4.617], [8.71, 0.465, 6.0], [2.454, 7.363, 10.029], [8.135, 6.682, 8.977], [3.958, 8.072, 1.183], [10.625, 8.863, 9.964], [7.467, 5.019, 3.38], [9.834, 9.269, 1.914], [2.765, 10.805, 5.47], [4.362, 4.446, 3.237], [10.925, 3.871, 7.149], [7.779, 9.871, 8.973], [2.001, 5.164, 5.482], [7.692, 0.387, 0.292], [8.119, 3.889, 6.936], [4.786, 10.134, 8.204], [9.686, 0.971, 2.932], [9.776, 6.388, 1.914], [1.645, 1.052, 2.723], [10.44, 0.525, 10.833], [4.669, 1.14, 3.411], [5.521, 4.246, 6.119], [7.468, 8.259, 0.739], [6.83, 10.413, 3.487], [1.945, 1.941, 10.646], [10.74, 0.206, 7.88], [7.109, 2.383, 4.528], [9.747, 3.571, 4.516]], "Zn": [[5.634, 8.544, 0.45], [3.9, 0.381, 7.018]]}}, "run_times": ["melt and quench on the learned potential PET-MAD-S 1.6 (with VASP's single points, to correct its pressure), 6 runs (99 to 101 atoms): 2,107 to 4,079 s each on 16 vCPUs (AMD EPYC, Intel Xeon).", "r²SCAN+rVV10 relaxation in VASP, 6 runs (99 to 101 atoms): 1,319 to 29,634 s each on 16 vCPUs (AMD EPYC).", "r²SCAN response to a field in VASP, 4 runs (99 to 101 atoms): 2,598 to 3,597 s each on 16 vCPUs (AMD EPYC).", "r²SCAN+rVV10 force constants in VASP, 4 runs (99 to 101 atoms): 1,339 to 4,812 s each on 16 vCPUs (AMD EPYC, Intel Xeon).", "r²SCAN+rVV10 elastic constants in VASP, 6 runs (99 to 101 atoms): 2,285 to 3,556 s each on 16 vCPUs (AMD EPYC, Intel Xeon).", "HSE06 levels in VASP, 4 runs (99 to 101 atoms): 246 to 387 s each on 16 vCPUs (AMD EPYC).", "r²SCAN optical spectrum in VASP, 4 runs (99 to 101 atoms): 1,342 to 2,918 s each on 16 vCPUs (AMD EPYC)."]}